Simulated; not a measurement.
{"formula": "AgCrF5", "space_group": "C2/m", "property": "phonon spectrum", "method": {"name": "harmonic phonons by finite displacements in r²SCAN+U", "program": "Our DFT code for the forces and phonopy 4.13 for the interpolation, with our own scripts for the force constants and sums", "known_error": "In our tests of r²SCAN, 11 of 136 crystals with a measured structure had an imaginary mode, and in 7 crystals whose lowest mode was at 20i to 73i cm⁻¹, VASP's lay within 9 cm⁻¹ of it."}, "notes": ["The force constants are from frozen waves at 6 distinct wavevectors, on a superlattice that is at least 7 Å across.", "The LO–TO splitting is from Born charges and ε∞ found by perturbation theory in our DFT code with PBEsol+U, on the crystal as relaxed in PBEsol+U, with a U of 5 eV on Ag and 2.8 eV on Cr, so the longitudinal modes and the highest frequency are less sure than the rest.", "The optical frequencies at Γ are without the shift of the longitudinal modes.", "The zone's boundary is listed only where a wave doubles the cell.", "The dispersion's lines are in the reciprocal axes of the conventional cell, and run from Γ up to the wave that doubles the primitive cell. A point with * is interpolated, which is least sure for the lowest branches, and can make a real mode imaginary. At ζ = 0 the longitudinal modes have their shift for that direction. On a superlattice under 10 Å across, a low mode with * can be off by half or more, as one was in our test of HfVGe.", "A negative frequency is an imaginary one.", "Wavevectors q are in the reciprocal axes of the conventional cell. After ≡ comes the shortest equivalent one.", "The remaining notes are on the crystal's structure and ground state.", "r²SCAN+U can choose the wrong magnetic order, or give one to a crystal that really has none."], "caution": "Some of these results are doubtful; see the notes after them.", "structure": {"cell": {"a": 7.259, "b": 7.937, "c": 3.828, "beta": 116.25}, "sites": [["Ag", "2a", 0, 0, 0], ["Cr", "2b", 0, 0.5, 0], ["F", "2d", 0, 0.5, 0.5], ["F", "4g", 0, 0.2621, 0], ["F", "4i", 0.2088, 0, 0.7475]], "relaxed_in": "r²SCAN+U (U = 1 eV on Cr)", "starting_structure": "a calculated one from the Alexandria database"}, "values": {"has_imaginary_modes": true, "most_imaginary_frequency_cm-1": -63, "most_imaginary_at": "q = (1, 0, 1/2)", "highest_frequency_cm-1": 682, "optical_frequencies_at_gamma_cm-1": [-56, 97, 132, 154, 169, 188, 210, 213, 229, 272, 276, 341, 382, 448, 504, 527, 538, 540], "highest_longitudinal_frequency_at_gamma_cm-1": 682, "frequencies_at_zone_boundary_cm-1": {"q = (1, 0, 1/2)": [-63, 78, 85, 102, 112, 120, 143, 171, 176, 203, 240, 254, 312, 334, 357, 432, 443, 518, 532, 543, 624], "q = (0, 0, 1/2)": [-61, -22, 66, 73, 105, 120, 157, 173, 188, 216, 242, 247, 317, 334, 355, 429, 447, 515, 531, 540, 609], "q = (1/2, 1/2, 1/2)": [-10, 42, 79, 103, 108, 135, 175, 177, 186, 220, 230, 240, 280, 314, 343, 437, 486, 491, 531, 537, 606], "q = (1, 0, 0) ≡ (0, 1, 0)": [55, 64, 71, 82, 88, 133, 137, 173, 179, 197, 204, 212, 271, 287, 365, 385, 461, 505, 538, 548, 596], "q = (1/2, 1/2, 0)": [64, 67, 73, 98, 126, 147, 148, 166, 178, 185, 197, 232, 274, 310, 320, 335, 472, 498, 536, 571, 572]}, "dispersion_cm-1": {"(ζ, 0, 0)": {"ζ = 0": [-56, 0, 0, 0, 100, 132, 165, 170, 188, 210, 216, 229, 272, 277, 341, 383, 448, 527, 527, 540, 551], "ζ = 1/4*": [-37, 34, 39, 62, 98, 131, 160, 172, 186, 205, 209, 228, 275, 290, 347, 363, 458, 521, 533, 541, 553], "ζ = 1/2*": [36, 67, 68, 88, 107, 130, 139, 173, 180, 197, 206, 223, 277, 320, 330, 354, 469, 515, 537, 543, 562], "ζ = 3/4*": [50, 67, 83, 87, 100, 130, 131, 173, 176, 202, 204, 211, 283, 289, 360, 365, 468, 508, 538, 546, 583], "ζ = 1": [55, 64, 71, 82, 88, 133, 137, 173, 179, 197, 204, 212, 271, 287, 365, 385, 461, 505, 538, 548, 596]}, "(0, ζ, 0)": {"ζ = 0": [-56, 0, 0, 0, 97, 132, 154, 169, 192, 213, 221, 229, 272, 276, 342, 382, 448, 504, 527, 538, 682], "ζ = 1/4*": [-39, -13, 24, 79, 90, 137, 152, 167, 191, 213, 216, 226, 272, 278, 324, 383, 451, 504, 535, 538, 673], "ζ = 1/2*": [-9, 44, 50, 83, 139, 142, 148, 165, 179, 199, 211, 218, 270, 283, 313, 384, 455, 504, 538, 545, 649], "ζ = 3/4*": [36, 63, 69, 84, 118, 137, 140, 168, 175, 201, 204, 213, 271, 286, 342, 385, 459, 505, 538, 548, 616], "ζ = 1": [55, 64, 71, 82, 88, 133, 137, 173, 179, 197, 204, 212, 271, 287, 365, 385, 461, 505, 538, 548, 596]}, "(0, 0, ζ)": {"ζ = 0": [-56, 0, 0, 0, 112, 132, 154, 169, 188, 210, 218, 229, 272, 279, 341, 398, 448, 504, 527, 540, 632], "ζ = 1/8*": [-55, 15, 33, 67, 118, 124, 156, 166, 192, 213, 228, 232, 271, 289, 340, 398, 445, 506, 529, 540, 631], "ζ = 1/4*": [-51, 23, 58, 88, 92, 138, 157, 165, 192, 219, 231, 244, 293, 317, 338, 402, 438, 510, 531, 540, 625], "ζ = 3/8*": [-54, -14, 68, 71, 97, 134, 154, 171, 189, 218, 239, 245, 310, 335, 349, 426, 432, 514, 532, 540, 615], "ζ = 1/2": [-61, -22, 66, 73, 105, 120, 157, 173, 188, 216, 242, 247, 317, 334, 355, 429, 447, 515, 531, 540, 609]}}, "density_of_states": {"bin_width_cm-1": 40, "percent_of_modes": [2, 9, 10, 10, 10, 12, 4, 7, 6, 2, 2, 4, 5, 10, 2, 3, 0], "percent_imaginary": 2.0}, "mean_frequency_cm-1": null, "zero_point_energy_meV_per_atom": null, "vibrational_entropy_J_per_K_mol_atoms": null, "isochoric_heat_capacity_J_per_K_mol_atoms": null}, "ground_state": {"method": "r²SCAN+U", "program": "our DFT code", "energy_above_hull_meV_per_atom": 33, "magnetic_order": "antiferromagnetic"}, "notes_on_the_results": {"notes": ["There are imaginary modes at 4 of the 6 wavevectors that were calculated. The lowest calculated mode is 63i cm⁻¹ at q = (1, 0, 1/2). It has 100% of its kinetic energy on F. F moves furthest. So the crystal would distort at 0 K, unless zero-point motion prevents it. Heat can make such a structure stable, which harmonic phonons can't show.", "The sums over the modes don't count as values, since they need every mode to be real. With every imaginary mode, which is 2.0% of all, taken as a real one of the same size, the sums over the zone give a mean frequency of 270 cm⁻¹, a zero-point energy of 50.1 meV per atom, and at 298 K an entropy of 27.1 and a heat capacity of 21.0 J/(K·mol of atoms). The lowest gap in the spectrum runs from 254 to 267 cm⁻¹.", "The forces are those of its calculated antiferromagnetic order at 0 K.", "The remaining notes are on the crystal's structure and ground state.", "The crystal's relaxation began in space group Immm with 7 atoms in the primitive cell, and didn't keep that symmetry.", "The crystal has moments on Ag, which has no U, and in our tests on such compounds the gap in r²SCAN+U was typically a third of HSE06's."]}, "run_times": {"this_property": ["Our DFT code, r²SCAN+U single point, 71 runs (spin-polarised): from 20 s (14 atoms, 320 k-points) to 85 s (28 atoms, 160 k-points) on 16 vCPUs (AMD EPYC), summing to 60 min.", "Our DFT code, PBEsol+U single point, 4 runs (14 atoms, spin-polarised): from 9 s (32 k-points, light settings) to 16 s (45 k-points) on 4 vCPUs (AMD EPYC), summing to 44 s.", "Our DFT code, PBEsol+U single point, 2 runs (14 atoms, spin-polarised): 11 s (256 k-points) and 13 s (200 k-points) on 16 vCPUs (AMD EPYC).", "Our DFT code, PBEsol+U search for the lowest filling of the orbitals, 2 runs (14 atoms, 18 k-points, spin-polarised, light settings): 5 to 8 s each on 4 vCPUs (AMD EPYC).", "Our DFT code, PBEsol+U relaxation (14 atoms, 100 k-points, spin-polarised, 5 steps): 11 s on 16 vCPUs (AMD EPYC).", "Our DFT code, PBEsol+U single point with band energies, 2 runs (14 atoms, 200 k-points, spin-polarised): 9 s (bands at 51 k-points) and 18 s (bands at 173 k-points) on 16 vCPUs (AMD EPYC).", "Our DFT code, PBEsol+U DFPT permittivity and Born charges with their ground state (14 atoms, 200 k-points, further k-points of its own for the field's response, spin-polarised): 67 s on 16 vCPUs (AMD EPYC).", "phonopy, phonon spectrum and thermal properties from given force constants (7 atoms): 3 s on 4 vCPUs (AMD EPYC).", "phonopy, phonon density of states from given force constants (7 atoms): 2 s on 4 vCPUs (AMD EPYC).", "phonopy, phonon dispersion from given force constants (7 atoms): 2 s on 4 vCPUs (AMD EPYC).", "Together these used 17 vCPU-hours."]}}